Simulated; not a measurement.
{"material": "amorphous Al₂SiO₅", "defect": "N in place of O", "method": "These results are calculated by density functional theory, in the hybrid HSE06 unless a key names another functional. The film is modelled by 6 periodic cells, with no surface, which were chosen from 8 for a low energy, a wide gap and few dangling bonds. First the learned potential PET-MAD-S 1.6 quenched them from the melt at about 70 K/ps, with springs to keep hot anions from pairing. r²SCAN then aged each by keeping whichever of over 100 local disturbances lowered it, and r²SCAN+rVV10 relaxed it to zero stress. Plain r²SCAN then relaxed its atoms once more. Each site is a random O atom of a cell. The film only relaxes about the defect, and isn't melted or annealed with it, so an impurity that was there during growth may be bonded otherwise. Our plane-wave PAW DFT code relaxed each charge at fixed volume and spin, first in r²SCAN (500 eV) from distorted starts and from the neighbouring charges' structures, and then in HSE06 (450 eV) from the best of those, at the k-point (¼, ¼, ¼), with Γ too for the band edges. Spin–orbit coupling and zero-point motion are left out. Charged cells have Kumagai and Oba's correction, and vertical levels that of Gake et al., both in our own code, with the film's dielectric constants from perturbation theory in r²SCAN, at Γ in one to three of its cells.", "known_error": "In our tests, mostly on vacancies, H and main-group guests in oxides and nitrides, a site's thermodynamic level in HSE06 moved by 0.05 eV in VASP at the same structures (root mean square), by 0.2 in a cell four times as large, and by 0.2 with 60% more starts, which moved a mean of six sites by 0.1. Most hardly moved, and a few by 1 eV or more. Those starts moved HSE06's vertical levels by 0.4 eV, and formation energies in both HSE06 and r²SCAN by 0.2, apart from two sites in Si₃N₄. Where we compared them, HSE06's gaps of such cells lay from about 1.5 eV under measured ones (SiO₂ and AlN) to about 1 over (Nb₂O₅), so whether a level near an edge is in a real film's gap isn't settled.", "check_against_measurements": "In HSE06, eleven vertical levels in amorphous oxides were 0.9 eV from measured absorption, photoemission and detrapping energies (root mean square), which misses our bar of 0.6, though an absorption also has the attraction that these leave out. The error in a change was 1.2 eV, against 2.1 for predicting none. HSE06's thermodynamic levels in two silicate glasses failed against redox potentials in melts: under 80% of pairs were in order, and changes were worse than predicting none. A melt compensates each charge and these cells don't, and the errors follow the defect's charge, by about 1 eV for each unit.", "warnings": ["Some of these results are doubtful; see the notes after them."], "definitions": "A level is the Fermi level at which two relaxed charges are equal in energy, whatever barrier lies between them. A vertical level keeps the atoms of its first charge, and has no attraction between electron and hole. Each method's edges are its own highest filled and lowest empty levels of the same cell with nothing added. They can be tail states, and they and the film's own traps can lie on the miscoordinated atoms that a fast quench leaves. U is the level at which a charge gains an electron less that at which it loses one. It is given only at sites where every carrier is on or beside the defect, so its mean needn't be the difference of the mean levels. A carrier counts as spread if under about half of it lies in a sphere of 15 atoms' volume. So small a cell can't hold a shallow, hydrogen-like state. A state with no unpaired electron is spin-restricted. Each method has its own state of each charge, which is the lowest that it found, except that one with a spread carrier has to be 0.7 eV lower to count, and one with a carrier trapped elsewhere 0.5 eV. Charges that weren't tried can be lower, as the film itself can trap further carriers. A bond is any contact within 0.45 Å of the covalent radii's sum that no third atom bridges at over 80°. Formation energies have the Fermi level at the method's own valence edge, and exchange atoms with N₂ molecules and O₂ molecules. They leave out what the glass itself gained, where undoing the defect shows a gain. An atom's spin or share is that in its Voronoi cell.", "charges_tried": ["+1", "0", "−1"], "site": "1 of 6", "place_angstrom": [7.44, 7.35, 5.41], "bonds_of_the_O_that_was_there_in_r2scan": "Si at 1.62, Si at 1.66 Å", "the_host_cells_atoms_by_number_of_bonds_in_r2scan": {"Al": {"4": 12, "5": 13, "6": 3}, "O": {"2": 24, "3": 45, "4": 1}, "Si": {"4": 14}}, "structure_before_relaxing_made_from_the_r2scan_host": {"lattice_angstrom": [[10.888, -0.079, 0.118], [-0.082, 11.377, -0.015], [0.118, -0.008, 10.495]], "positions_angstrom": {"Al1": [5.5, 3.49, 6.56], "Al2": [3.25, 6.73, 4.83], "Al3": [6.66, 0.63, 7.4], "Al4": [4.6, 1.28, 4.13], "Al5": [5.58, 9.27, 8.54], "Al6": [2.95, 8.2, 7.09], "Al7": [7.07, 10.8, 4.66], "Al8": [3.41, 3.93, 8.96], "Al9": [7.32, 7.3, 9.79], "Al10": [5.55, 6.61, 2.05], "Al11": [2.22, 10.09, 4.27], "Al12": [3.29, 8.35, 0.02], "Al13": [9.61, 1.82, 4.29], "Al14": [3.8, 2.05, 1.01], "Al15": [4.62, 9.95, 5.51], "Al16": [9.02, 7.96, 2.28], "Al17": [9.33, 3.24, 0.22], "Al18": [4.74, 3.98, 3.48], "Al19": [0.73, 3.46, 8.5], "Al20": [0.29, 7.69, 0.63], "Al21": [0.45, 5.85, 3.08], "Al22": [9.62, 0.6, 8.81], "Al23": [5.57, 4.76, 10.39], "Al24": [9.42, -0.14, 6.18], "Al25": [1.47, 1.46, 10.24], "Al26": [2.8, 3.67, 5.83], "Al27": [2.96, 6.21, 1.85], "Al28": [4.69, -0.07, 9.98], "O29": [5.91, 11.35, 5.91], "O30": [1.87, 6.25, 0.49], "O31": [9.1, 10.78, 9.96], "O32": [1.72, 8.86, 0.59], "O33": [4.51, 9.3, 7.14], "O34": [0.99, 4.33, 2.47], "O35": [4.35, 5.15, 2.04], "O36": [3.22, 8.73, 5.03], "O37": [10.42, 9.11, 1.55], "O38": [6.43, 4.31, 2.99], "O39": [10.54, 5.6, 7.31], "O40": [1.7, 6.98, 6.1], "O41": [3.65, 11.17, 4.59], "O42": [5.31, 0.79, 0.88], "O43": [8.51, 4.02, 7.63], "O44": [0.67, 11.32, 0.34], "O45": [1.83, 0.62, 6.98], "O46": [5.75, 11.18, 8.64], "O47": [1.2, 3.31, 6.74], "O48": [8.55, 3.14, 4.03], "O49": [3.86, 3.46, 7.25], "O50": [7.46, 1.96, 1.91], "O51": [10.23, 4.3, 9.44], "O52": [8.65, 0.37, 4.58], "O53": [5.95, 7.41, 8.39], "O54": [0.13, 1.73, 8.78], "O55": [10.65, 5.82, 4.75], "O56": [7.1, 9.13, 9.48], "O57": [8.29, 8.26, 0.65], "O58": [6.04, 5.1, 6.8], "O59": [0.31, 7.16, 9.46], "O60": [4.07, 7.54, 1.37], "O61": [4.59, 5.35, 8.96], "O62": [3.29, 0.87, 10.16], "O63": [10.76, 2.5, 0.82], "O64": [1.71, 10.34, 2.67], "O65": [2.11, 6.65, 3.3], "O66": [5.18, 2.76, 5.01], "O67": [10.33, 6.69, 2.04], "O68": [6.23, 6.29, 0.43], "O69": [0.82, 10.29, 5.3], "O70": [8.49, 6.39, 8.93], "O71": [5.0, 6.9, 3.96], "O72": [6.0, 9.29, 4.45], "O73": [4.32, 2.37, 2.73], "O74": [2.09, 2.12, 1.46], "O75": [2.94, 7.51, 8.95], "O76": [10.37, 10.71, 7.55], "O77": [4.47, 9.56, 9.96], "O78": [8.22, 9.8, 5.94], "O79": [1.95, 5.09, 8.53], "O80": [2.09, 2.92, 9.43], "O81": [8.64, 4.15, 1.52], "O82": [7.24, 10.61, 1.37], "O83": [10.53, 1.4, 5.81], "O84": [4.4, 3.42, 10.45], "O85": [9.08, 8.65, 3.85], "O86": [10.01, 7.87, 6.25], "O87": [4.07, 6.78, 6.61], "O88": [3.51, 4.82, 4.71], "O89": [6.46, 2.4, 7.64], "O90": [2.37, 2.19, 4.96], "O91": [6.1, 0.36, 3.41], "O92": [8.39, 0.65, 7.43], "O93": [6.95, 4.0, 9.73], "O94": [1.82, 9.41, 7.62], "O95": [7.05, 7.41, 2.75], "O96": [10.97, 1.81, 3.29], "O97": [8.54, 2.11, 9.55], "Si98": [5.19, 6.17, 7.63], "Si99": [6.59, 0.62, 1.87], "Si100": [9.37, 5.23, 8.34], "Si101": [0.11, 6.65, 5.99], "Si102": [1.21, 1.78, 6.04], "Si103": [7.61, 3.11, 8.62], "Si104": [8.76, 8.36, 5.39], "Si105": [0.76, 2.8, 2.06], "Si106": [6.39, 7.7, 4.22], "Si107": [1.0, 10.53, 6.9], "Si108": [7.76, 3.45, 2.67], "Si109": [1.74, 6.44, 9.34], "Si110": [7.97, 9.81, 0.13], "Si111": [0.88, 10.13, 1.33], "N112": [7.44, 7.35, 5.41]}}, "gap_in_hse06_ev": 5.77, "gap_in_r2scan_ev": 4.63, "levels": [{"charges": "+1/0", "above_valence_edge_in_hse06_ev": 0.76, "below_conduction_edge_in_hse06_ev": 5.01, "above_valence_edge_in_r2scan_ev": -0.01, "notes_on_hse06": ["Here a carrier lies mainly on the film's atoms beyond the defect's first neighbours at charge +1, in a trap that the film has anyway or that the defect made."]}, {"charges": "0/−1", "above_valence_edge_in_hse06_ev": 2.41, "below_conduction_edge_in_hse06_ev": 3.36, "above_valence_edge_in_r2scan_ev": 1.52}], "vertical_levels": [{"from_charge": "0", "to_charge": "−1", "above_valence_edge_in_hse06_ev": 3.89, "below_conduction_edge_in_hse06_ev": 1.88}, {"from_charge": "−1", "to_charge": "0", "above_valence_edge_in_hse06_ev": 0.93, "below_conduction_edge_in_hse06_ev": 4.84}], "states_in_hse06": [{"charge": "+1", "unpaired_electrons": 2, "carriers": "some trapped elsewhere in the film", "lowest_of_the_charges_tried_at_fermi_levels": "below 0.76 eV", "formation_energy_in_hse06_ev": 4.49, "formation_energy_in_r2scan_ev": 5.17, "correction_included_in_hse06_ev": 0.26, "bonds_of_the_added_N": "Si at 1.71, Si at 1.74 Å", "atoms_with_most_spin": [{"atom": "N112", "spin": 0.88}, {"atom": "O54", "spin": 0.8, "from_the_added_atom_angstrom": 7.1, "bonds": "Al at 1.80, Al at 1.92 Å"}, {"atom": "O97", "spin": 0.12, "from_the_added_atom_angstrom": 6.7, "bonds": "Si at 1.67, Al at 1.87, Al at 2.00 Å"}], "other_minima": [{"uncorrected_energy_over_this_in_hse06_ev": 0.57, "unpaired_electrons": 2, "carriers": "on or beside the defect"}, {"uncorrected_energy_over_this_in_hse06_ev": 0.66, "unpaired_electrons": 0, "carriers": "on or beside the defect"}], "unpaired_electrons_tried_in_either_method": [0, 2], "starts": {"HSE06": 3, "r²SCAN": 12}, "largest_force_ev_per_angstrom": 0.012, "relaxed_positions_of_atoms_that_moved_over_0.15_angstrom": {"Al19": [0.73, 3.61, 8.43], "Al22": [9.5, 0.5, 8.74], "Al25": [1.67, 1.47, 10.42], "O45": [1.68, 0.74, 7.12], "O54": [-0.21, 1.93, 8.47], "O62": [3.38, 0.86, 10.31], "O80": [2.02, 2.72, 9.23]}}, {"charge": "0", "unpaired_electrons": 1, "carriers": "on or beside the defect", "lowest_of_the_charges_tried_at_fermi_levels": "above 0.76 eV and below 2.41 eV", "formation_energy_in_hse06_ev": 5.24, "formation_energy_in_r2scan_ev": 5.16, "bonds_of_the_added_N": "Si at 1.72, Si at 1.75 Å", "atoms_with_most_spin": [{"atom": "N112", "spin": 0.88}], "unpaired_electrons_tried_in_either_method": [1], "starts": {"HSE06": 1, "r²SCAN": 12}, "largest_force_ev_per_angstrom": 0.029}, {"charge": "−1", "unpaired_electrons": 0, "lowest_of_the_charges_tried_at_fermi_levels": "above 2.41 eV", "formation_energy_in_hse06_ev": 7.65, "formation_energy_in_r2scan_ev": 6.67, "correction_included_in_hse06_ev": 0.27, "bonds_of_the_added_N": "Si at 1.62, Si at 1.65 Å", "unpaired_electrons_tried_in_either_method": [0], "starts": {"HSE06": 1, "r²SCAN": 7}, "largest_force_ev_per_angstrom": 0.027, "relaxed_positions_of_atoms_that_moved_over_0.15_angstrom": {"Al16": [8.88, 7.94, 2.39], "Al20": [0.06, 7.84, 0.6], "O30": [2.01, 6.09, 0.46], "O37": [10.37, 9.25, 1.59], "N112": [7.42, 7.24, 5.53]}}], "notes_on_the_results": {"warnings": ["HSE06 often shares a hole between two O in silica, as at five of our six sites of Al there, where spin resonance finds it on one."]}}